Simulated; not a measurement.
{"formula": "BaSc2As2O", "space_group": "P4/mmm", "property": "band gap", "method": {"name": "HSE06, without phonons or spin–orbit coupling", "program": "dft", "known_error": "In our tests HSE06 closed several narrow gaps, of up to 0.3 eV, and an optical one of 0.75 eV. A zero can also be false where the real crystal has a lower symmetry."}, "notes": ["The calculation keeps the crystal's symmetry, so it could miss a gap that needs orbitals or charges to order, or atoms to pair."], "values": {"band_gap_eV": 0.0}, "structure": {"cell": {"a": 4.264, "c": 7.277}, "sites": [["Ba", "1a", 0, 0, 0], ["Sc", "2e", 0, 0.5, 0.5], ["As", "2h", 0.5, 0.5, 0.2495], ["O", "1b", 0, 0, 0.5]], "relaxed_in": "r²SCAN", "starting_structure": "a calculated one, made by putting other elements into a structure from the Materials Project or the Crystallography Open Database and relaxing it with the learned potential PET-OMat"}, "ground_state": {"method": "r²SCAN", "program": "dft", "energy_above_hull_meV_per_atom": 38, "band_gap_eV": 0.0, "magnetic_order": "none"}, "notes_on_the_results": {"notes": ["The valence and conduction bands overlap, by at least 0.47 eV."]}, "run_times": {"this_property": ["HSE06 single point with band energies (6 atoms, 128 k-points, bands at 6 k-points): 14 s on 16 vCPUs (Intel Xeon)."]}}